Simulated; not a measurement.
{"formula": "Ca2TiO4", "space_group": "Pnma", "property": "point defect", "of": {"defect": "Ca on Ti's site"}, "method": {"name": "HSE06 supercell at one k-point, with the atoms held where r²SCAN left them after a search in PBEsol, and corrected for its size", "program": "VASP 6.6.1, with our DFT code for the band gap and the permittivities, and pydefect 0.10.1 for the correction", "known_error": "This sort of defect wasn't checked systematically, but donors' levels deeper than 0.1 eV were 0.3 eV from measured ones on average, and anion vacancies' 0.5 eV; it binds localised holes less deeply than our study in r²SCAN, by up to 2 eV in the widest gaps."}, "notes": ["Charges from +2 to −2 were calculated, in a supercell of 112 atoms whose images lie 12.7 Å apart. There, at one mean-value k-point, away from Γ, VASP relaxed 20 defect structures with PBEsol, and then, with r²SCAN, the best at each charge that the defect held. A relaxation stops, often at its first step in the second functional, once it is predicted to gain under 4 meV more in the first or 8 meV in the second, and that gain is counted. One that runs out of steps may have up to 50 meV left. The size correction (after Kumagai and Oba) uses a static permittivity of 8.2 to 8.6 by axis.", "Only the nearest neighbours are listed, so longer bonds may be left out.", "In such a compound of Ti, HSE06's gap may be too wide as well as too narrow, and the levels' depths err with it.", "The remaining notes are on the crystal's structure and ground state.", "In a wide-gap oxide of Ti, V, Nb, Ta, Mo or W, the gap in r²SCAN is typically 0 to 15% below the measured edge of absorption, by our tests."], "caution": "Some of these results are doubtful; see the notes after them.", "structure": {"cell": {"a": 11.356, "b": 6.754, "c": 5.39}, "sites": [["Ca", "4a", 0, 0, 0], ["Ca", "4c", 0.2223, 0.25, 0.4929], ["Ti", "4c", 0.4038, 0.25, 0.9351], ["O", "4c", 0.0479, 0.25, 0.7152], ["O", "4c", 0.4071, 0.25, 0.2755], ["O", "8d", 0.1633, 0.5397, 0.2802]], "relaxed_in": "r²SCAN", "starting_structure": "a guess, made by putting other elements into another crystal's structure, and relaxing or resizing it with learned potentials"}, "values": {"host_band_gap_eV": 5.83, "stable_charges": [1, -1, -2], "transition_levels": [{"charges": "+1/-1", "above_valence_band_eV": 1.68, "below_conduction_band_eV": 4.15}, {"charges": "-1/-2", "above_valence_band_eV": 2.34, "below_conduction_band_eV": 3.49}]}, "ground_state": {"method": "r²SCAN", "program": "our DFT code", "energy_above_hull_meV_per_atom": 0, "magnetic_order": "none"}, "notes_on_the_results": {"notes": ["VASP then ran HSE06 on four of the defect's structures and on the perfect cell, with the atoms held. Those are the states that were stable in r²SCAN or might become so, and the hybrid hasn't tested any other charge. The valence-band top is the perfect cell's highest level, moved by r²SCAN's step from its k-point to the true top, and the gap of 5.8 eV is HSE06's by our DFT code.", "As the Fermi level rises through the gap, the defect's charge goes from +1 to −1, then −2. (+1/−1) lies 1.68 eV above the valence-band top and 4.15 eV below the conduction-band bottom. It takes more than one electron at once (negative U), and there the charge 0 lies 0.10 eV higher. (−1/−2) lies 2.34 eV above the valence-band top and 3.49 eV below the conduction-band bottom.", "Counting from the valence-band top, the study from r²SCAN's energies, in the same gap, has (+1/−1) unsettled at 1.30 eV; (−1/−2) at 2.84 eV. That study's energy at a charge of −1 isn't plain r²SCAN's, whose self-interaction tends to spread a carrier. The trapped hole's energy is taken from its orbital, as calculated in the same structure without that carrier.", "At a charge of −2, it has 4 O at 2.14 to 2.22 Å, where Ti had 4 O at 1.82 Å. At a charge of −1, with one unpaired electron and 85% of the atoms' spin on one O, it has 4 O at 2.10 to 2.28 Å, where Ti had 4 O at 1.82 Å, and lies 0.3 Å off the site. At a charge of +1, with one unpaired electron and 82% of the atoms' spin on two O, it has 5 O at 2.06 to 2.51 Å, where Ti had 4 O at 1.82 Å, and lies 1.2 Å off the site, and one O atom has moved 1.5 Å off its site, and two O have formed a bond of 1.42 Å.", "At a charge of +1, HSE06 leaves a force of 2.0 eV/Å, net of any in the perfect cell, on an atom, so that state might gain up to some tenths of an eV by relaxing. With self-interaction taken out, the study in r²SCAN traps a hole 2.84 eV from the valence-band top, at a charge of −1. Methods can differ by half an eV or more on such a carrier, even on one structure."]}, "run_times": {"this_property": ["Our DFT code, r²SCAN single point (28 atoms, 24 k-points): 15 s on 4 vCPUs (AMD EPYC).", "Our DFT code, HSE06 single point (28 atoms, 18 k-points): 84 s on 16 vCPUs (AMD EPYC).", "Our DFT code, r²SCAN single point with band energies (28 atoms, 64 k-points, bands at 4 k-points): 12 s on 16 vCPUs (AMD EPYC).", "Our DFT code, r²SCAN DFPT Γ-point phonons, permittivity and Born charges with their ground state (28 atoms, 24 k-points, further k-points of its own for the field's response): 58 s on 16 vCPUs (AMD EPYC).", "pydefect, finite-size charge corrections, 29 runs: 2 to 5 s each on 4 vCPUs, summing to 82 s.", "Its runs, timed or not, include those on the perfect crystal, and the semilocal search for the defect's structures."]}}